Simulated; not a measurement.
{"series": "Ions by the loss of X from AlClX, in the gas", "what_changes": "the ligand X", "about": "These values are gathered from the members' own records, and the series may have further members that aren't given here. A pair of members is compared in the methods that have both. The methods disagree on it if two put it in opposite orders, each by more than any stated margin, and it's otherwise too close to tell if one is within that margin. Signs are counted likewise. A percentage is null where the mean size is within the margin. Agreement between methods doesn't show that they're right.", "quantities": [{"quantity": "the threshold at 0 K of dissociative attachment, with the electron on what is lost, in eV", "methods_and_checks": ["A threshold is the least energy that an electron has to bring for the parts at rest, with no barrier or resonance calculated, and a negative one means that the step gives out energy. Single points in PySCF, in a triple-zeta basis with diffuse functions (quadruple zeta for CCSD(T)), on ωB97X-D3(BJ) structures, with a shared spin–orbit shift and, unless the value is vertical, zero-point energy. A member may never have been made. Each ion has the lowest form that any start reached. Other isomers weren't searched for, and may lie lower. Thresholds of attachment aren't checked against measurements."], "members": [{"member": "e⁻ + AlCpCl → AlCl + Cp⁻ (X = Cp)", "ωB97M-V": -0.33, "PBE0-D3(BJ)": 0.01, "r²SCAN-D4": 0.14, "B2GP-PLYP-D3(BJ)": -0.24, "CCSD(T)": -0.27}, {"member": "e⁻ + AlHCl → AlCl + H⁻ (X = H)", "ωB97M-V": 0.58, "PBE0-D3(BJ)": 0.96, "r²SCAN-D4": 1.07, "B2GP-PLYP-D3(BJ)": 0.96, "CCSD(T)": 0.76}, {"member": "e⁻ + AlMeCl → AlCl + CH3⁻ (X = Me)", "ωB97M-V": 1.27, "PBE0-D3(BJ)": 1.64, "r²SCAN-D4": 1.73, "B2GP-PLYP-D3(BJ)": 1.48, "CCSD(T)": 1.36}, {"member": "e⁻ + AlEtCl → AlCl + C2H5⁻ (X = Et)", "ωB97M-V": 1.33, "PBE0-D3(BJ)": 1.71, "r²SCAN-D4": 1.78, "B2GP-PLYP-D3(BJ)": 1.56, "CCSD(T)": 1.43}, {"member": "e⁻ + Al(nPr)Cl → AlCl + nPr⁻ (X = nPr, propyl)", "ωB97M-V": 1.21, "PBE0-D3(BJ)": 1.56, "r²SCAN-D4": 1.6, "B2GP-PLYP-D3(BJ)": 1.41, "CCSD(T)": 1.27}, {"member": "e⁻ + Al(iPr)Cl → AlCl + iPr⁻ (X = iPr, isopropyl)", "ωB97M-V": 1.2, "PBE0-D3(BJ)": 1.53, "r²SCAN-D4": 1.56, "B2GP-PLYP-D3(BJ)": 1.41, "CCSD(T)": 1.27}, {"member": "e⁻ + Al(CF3)Cl → AlCl + CF3⁻ (X = CF3, trifluoromethyl)", "ωB97M-V": -0.65, "PBE0-D3(BJ)": -0.21, "r²SCAN-D4": -0.1, "B2GP-PLYP-D3(BJ)": -0.41, "CCSD(T)": -0.51}, {"member": "e⁻ + Al(vinyl)Cl → AlCl + C2H3⁻ (X = vinyl, vinyl)", "ωB97M-V": 0.94, "PBE0-D3(BJ)": 1.36, "r²SCAN-D4": 1.45, "B2GP-PLYP-D3(BJ)": 1.24, "CCSD(T)": 1.1}, {"member": "e⁻ + AlPhCl → AlCl + Ph⁻ (X = Ph)", "ωB97M-V": 0.62, "PBE0-D3(BJ)": 1.06, "r²SCAN-D4": 1.14, "B2GP-PLYP-D3(BJ)": 0.93, "CCSD(T)": 0.78}, {"member": "e⁻ + Al(SiH3)Cl → AlCl + SiH3⁻ (X = SiH3, silyl)", "ωB97M-V": -0.58, "PBE0-D3(BJ)": -0.15, "r²SCAN-D4": -0.07, "B2GP-PLYP-D3(BJ)": -0.21, "CCSD(T)": -0.39}, {"member": "e⁻ + Al(SiMe3)Cl → AlCl + SiMe3⁻ (X = SiMe3, trimethylsilyl)", "ωB97M-V": 0.03, "PBE0-D3(BJ)": 0.5, "r²SCAN-D4": 0.55, "B2GP-PLYP-D3(BJ)": 0.33, "CCSD(T)": 0.14}, {"member": "e⁻ + AlFCl → AlCl + F⁻ (X = F)", "ωB97M-V": 1.09, "PBE0-D3(BJ)": 1.38, "r²SCAN-D4": 1.62, "B2GP-PLYP-D3(BJ)": 1.28, "CCSD(T)": 1.29}, {"member": "e⁻ + AlCl2 → AlCl + Cl⁻ (X = Cl)", "ωB97M-V": -0.74, "PBE0-D3(BJ)": -0.41, "r²SCAN-D4": -0.24, "B2GP-PLYP-D3(BJ)": -0.52, "CCSD(T)": -0.57}, {"member": "e⁻ + AlClBr → AlCl + Br⁻ (X = Br)", "ωB97M-V": -1.13, "PBE0-D3(BJ)": -0.79, "r²SCAN-D4": -0.63, "B2GP-PLYP-D3(BJ)": -0.89, "CCSD(T)": -0.99}, {"member": "e⁻ + AlClI → AlCl + I⁻ (X = I)", "ωB97M-V": -1.59, "PBE0-D3(BJ)": -1.21, "r²SCAN-D4": -1.09, "B2GP-PLYP-D3(BJ)": -1.3, "CCSD(T)": -1.45}, {"member": "e⁻ + AlCl(NCO) → AlCl + NCO⁻ (X = NCO, isocyanato)", "ωB97M-V": -0.54, "PBE0-D3(BJ)": -0.16, "r²SCAN-D4": 0.04, "B2GP-PLYP-D3(BJ)": -0.3, "CCSD(T)": -0.45}, {"member": "e⁻ + AlCl(NH2) → AlCl + NH2⁻ (X = NH2, amido)", "ωB97M-V": 1.63, "PBE0-D3(BJ)": 1.98, "r²SCAN-D4": 2.12, "B2GP-PLYP-D3(BJ)": 1.85, "CCSD(T)": 1.74}, {"member": "e⁻ + AlCl(NHMe) → AlCl + NHMe⁻ (X = NHMe, methylamido)", "ωB97M-V": 1.58, "PBE0-D3(BJ)": 1.92, "r²SCAN-D4": 2.05, "B2GP-PLYP-D3(BJ)": 1.85, "CCSD(T)": 1.74}, {"member": "e⁻ + AlCl(NHtBu) → AlCl + NHtBu⁻ (X = NHtBu, tert-butylamido)", "ωB97M-V": 1.3, "PBE0-D3(BJ)": 1.66, "r²SCAN-D4": 1.75, "B2GP-PLYP-D3(BJ)": 1.56, "CCSD(T)": 1.42}, {"member": "e⁻ + AlCl(NMe2) → AlCl + NMe2⁻ (X = NMe2, dimethylamido)", "ωB97M-V": 1.22, "PBE0-D3(BJ)": 1.52, "r²SCAN-D4": 1.62, "B2GP-PLYP-D3(BJ)": 1.5, "CCSD(T)": 1.42}, {"member": "e⁻ + AlCl(NEtMe) → AlCl + NEtMe⁻ (X = NEtMe, ethylmethylamido)", "ωB97M-V": 1.09, "PBE0-D3(BJ)": 1.41, "r²SCAN-D4": 1.5, "B2GP-PLYP-D3(BJ)": 1.35, "CCSD(T)": 1.27}, {"member": "e⁻ + AlCl(NEt2) → AlCl + NEt2⁻ (X = NEt2, diethylamido)", "ωB97M-V": 0.98, "PBE0-D3(BJ)": 1.3, "r²SCAN-D4": 1.38, "B2GP-PLYP-D3(BJ)": 1.25, "CCSD(T)": 1.15}, {"member": "e⁻ + AlCl(NiPr2) → AlCl + NiPr2⁻ (X = NiPr2, diisopropylamido)", "ωB97M-V": 0.91, "PBE0-D3(BJ)": 1.24, "r²SCAN-D4": 1.29, "B2GP-PLYP-D3(BJ)": 1.17, "CCSD(T)": 1.04}, {"member": "e⁻ + AlCl(OH) → AlCl + OH⁻ (X = OH, hydroxo)", "ωB97M-V": 1.5, "PBE0-D3(BJ)": 1.82, "r²SCAN-D4": 2.01, "B2GP-PLYP-D3(BJ)": 1.68, "CCSD(T)": 1.62}, {"member": "e⁻ + AlCl(OMe) → AlCl + OCH3⁻ (X = OMe, methoxo)", "ωB97M-V": 1.11, "PBE0-D3(BJ)": 1.37, "r²SCAN-D4": 1.54, "B2GP-PLYP-D3(BJ)": 1.37, "CCSD(T)": 1.3}, {"member": "e⁻ + AlCl(OEt) → AlCl + OEt⁻ (X = OEt, ethoxo)", "ωB97M-V": 1.01, "PBE0-D3(BJ)": 1.27, "r²SCAN-D4": 1.41, "B2GP-PLYP-D3(BJ)": 1.27, "CCSD(T)": 1.19}, {"member": "e⁻ + AlCl(OiPr) → AlCl + OiPr⁻ (X = OiPr, isopropoxo)", "ωB97M-V": 0.93, "PBE0-D3(BJ)": 1.21, "r²SCAN-D4": 1.34, "B2GP-PLYP-D3(BJ)": 1.18, "CCSD(T)": 1.09}, {"member": "e⁻ + AlCl(OtBu) → AlCl + OtBu⁻ (X = OtBu, tert-butoxo)", "ωB97M-V": 0.93, "PBE0-D3(BJ)": 1.22, "r²SCAN-D4": 1.34, "B2GP-PLYP-D3(BJ)": 1.18, "CCSD(T)": 1.07}, {"member": "e⁻ + AlCl(OSiH3) → AlCl + SiH3O⁻ (X = OSiH3, siloxo)", "ωB97M-V": 0.3, "PBE0-D3(BJ)": 0.6, "r²SCAN-D4": 0.74, "B2GP-PLYP-D3(BJ)": 0.6, "CCSD(T)": 0.48}, {"member": "e⁻ + AlCl(OSiMe3) → AlCl + OSiMe3⁻ (X = OSiMe3, trimethylsiloxo)", "ωB97M-V": 0.58, "PBE0-D3(BJ)": 0.91, "r²SCAN-D4": 1.04, "B2GP-PLYP-D3(BJ)": 0.84, "CCSD(T)": 0.69}, {"member": "e⁻ + AlCl(SH) → AlCl + SH⁻ (X = SH, sulfanyl)", "ωB97M-V": -0.42, "PBE0-D3(BJ)": -0.04, "r²SCAN-D4": 0.09, "B2GP-PLYP-D3(BJ)": -0.16, "CCSD(T)": -0.27}, {"member": "e⁻ + AlCl(SMe) → AlCl + SMe⁻ (X = SMe, methanethiolato)", "ωB97M-V": -0.2, "PBE0-D3(BJ)": 0.2, "r²SCAN-D4": 0.34, "B2GP-PLYP-D3(BJ)": 0.07, "CCSD(T)": -0.05}], "agreement": {"margin": 0.05, "all methods": {"on_each_member's_sign": {"agree": 27, "disagree": 3, "too_close_to_tell": 2}, "on_each_pair's_order": {"agree": 447, "disagree": 7, "too_close_to_tell": 42}}, "PBE0-D3(BJ) against ωB97M-V": {"on_each_member's_sign": {"agree": 28, "disagree": 1, "too_close_to_tell": 3}, "on_each_pair's_order": {"agree": 464, "disagree": 1, "too_close_to_tell": 31}, "mean_difference": 0.35, "mean_absolute_difference_as_percent_of_the_mean_size": 38.0, "mean_absolute_difference_in_changes_between_members_as_percent_of_their_mean_size": 6.3}, "r²SCAN-D4 against ωB97M-V": {"on_each_member's_sign": {"agree": 27, "disagree": 3, "too_close_to_tell": 2}, "on_each_pair's_order": {"agree": 461, "disagree": 1, "too_close_to_tell": 34}, "mean_difference": 0.467, "mean_absolute_difference_as_percent_of_the_mean_size": 50.6, "mean_absolute_difference_in_changes_between_members_as_percent_of_their_mean_size": 6.7}, "B2GP-PLYP-D3(BJ) against ωB97M-V": {"on_each_member's_sign": {"agree": 30, "disagree": 1, "too_close_to_tell": 1}, "on_each_pair's_order": {"agree": 463, "disagree": 1, "too_close_to_tell": 32}, "mean_difference": 0.254, "mean_absolute_difference_as_percent_of_the_mean_size": 27.5, "mean_absolute_difference_in_changes_between_members_as_percent_of_their_mean_size": 5.9}, "CCSD(T) against ωB97M-V": {"on_each_member's_sign": {"agree": 30, "disagree": 0, "too_close_to_tell": 2}, "on_each_pair's_order": {"agree": 463, "disagree": 0, "too_close_to_tell": 33}, "mean_difference": 0.141, "mean_absolute_difference_as_percent_of_the_mean_size": 15.3, "mean_absolute_difference_in_changes_between_members_as_percent_of_their_mean_size": 4.8}}}, {"quantity": "the threshold at 0 K of dissociative ionisation, in eV", "methods_and_checks": ["A threshold is the least energy that an electron has to bring for the parts at rest, with no barrier or resonance calculated, and a negative one means that the step gives out energy. Single points in PySCF, in a triple-zeta basis with diffuse functions (quadruple zeta for CCSD(T)), on ωB97X-D3(BJ) structures, with a shared spin–orbit shift and, unless the value is vertical, zero-point energy. A member may never have been made. Each ion has the lowest form that any start reached. Other isomers weren't searched for, and may lie lower. The check that follows covers only the members that are marked as within it. On 16 measured thresholds of dissociative ionisation (of halomethanes, three hydrides and three carbonyls), ωB97M-V is off by a mean of 0.25 eV (2.1%), which passes the limit of 3% that was set beforehand, as do its trends."], "members": [{"member": "e⁻ + AlCpCl → AlCl⁺ + Cp + 2 e⁻ (X = Cp)", "ωB97M-V": 10.74, "PBE0-D3(BJ)": 10.88, "r²SCAN-D4": 10.8, "B2GP-PLYP-D3(BJ)": 10.73, "CCSD(T)": 10.79}, {"member": "e⁻ + AlHCl → AlCl⁺ + H + 2 e⁻ (X = H)", "ωB97M-V": 10.63, "PBE0-D3(BJ)": 10.68, "r²SCAN-D4": 10.72, "B2GP-PLYP-D3(BJ)": 10.6, "CCSD(T)": 10.73}, {"member": "e⁻ + AlMeCl → AlCl⁺ + CH3 + 2 e⁻ (X = Me)", "ωB97M-V": 10.61, "PBE0-D3(BJ)": 10.7, "r²SCAN-D4": 10.57, "B2GP-PLYP-D3(BJ)": 10.57, "CCSD(T)": 10.66}, {"member": "e⁻ + AlEtCl → AlCl⁺ + C2H5 + 2 e⁻ (X = Et)", "ωB97M-V": 10.38, "PBE0-D3(BJ)": 10.45, "r²SCAN-D4": 10.31, "B2GP-PLYP-D3(BJ)": 10.36, "CCSD(T)": 10.45}, {"member": "e⁻ + Al(nPr)Cl → AlCl⁺ + nPr + 2 e⁻ (X = nPr, propyl)", "ωB97M-V": 10.43, "PBE0-D3(BJ)": 10.5, "r²SCAN-D4": 10.37, "B2GP-PLYP-D3(BJ)": 10.41, "CCSD(T)": 10.5}, {"member": "e⁻ + Al(iPr)Cl → AlCl⁺ + iPr + 2 e⁻ (X = iPr, isopropyl)", "ωB97M-V": 10.2, "PBE0-D3(BJ)": 10.25, "r²SCAN-D4": 10.11, "B2GP-PLYP-D3(BJ)": 10.19, "CCSD(T)": 10.29}, {"member": "e⁻ + Al(CF3)Cl → AlCl⁺ + CF3 + 2 e⁻ (X = CF3, trifluoromethyl)", "ωB97M-V": 10.47, "PBE0-D3(BJ)": 10.42, "r²SCAN-D4": 10.38, "B2GP-PLYP-D3(BJ)": 10.38, "CCSD(T)": 10.5}, {"member": "e⁻ + Al(vinyl)Cl → AlCl⁺ + C2H3 + 2 e⁻ (X = vinyl, vinyl)", "ωB97M-V": 10.93, "PBE0-D3(BJ)": 11.01, "r²SCAN-D4": 10.89, "B2GP-PLYP-D3(BJ)": 10.97, "CCSD(T)": 11.02}, {"member": "e⁻ + AlPhCl → AlCl⁺ + Ph + 2 e⁻ (X = Ph)", "ωB97M-V": 11.03, "PBE0-D3(BJ)": 11.11, "r²SCAN-D4": 10.97, "B2GP-PLYP-D3(BJ)": 11.12, "CCSD(T)": 11.15}, {"member": "e⁻ + Al(SiH3)Cl → AlCl⁺ + SiH3 + 2 e⁻ (X = SiH3, silyl)", "ωB97M-V": 10.16, "PBE0-D3(BJ)": 10.29, "r²SCAN-D4": 10.17, "B2GP-PLYP-D3(BJ)": 10.17, "CCSD(T)": 10.23}, {"member": "e⁻ + Al(SiMe3)Cl → AlCl⁺ + SiMe3 + 2 e⁻ (X = SiMe3, trimethylsilyl)", "ωB97M-V": 10.24, "PBE0-D3(BJ)": 10.34, "r²SCAN-D4": 10.2, "B2GP-PLYP-D3(BJ)": 10.23, "CCSD(T)": 10.3}, {"member": "e⁻ + AlFCl → AlCl⁺ + F + 2 e⁻ (X = F)", "ωB97M-V": 13.71, "PBE0-D3(BJ)": 13.73, "r²SCAN-D4": 13.88, "B2GP-PLYP-D3(BJ)": 13.77, "CCSD(T)": 13.88}, {"member": "e⁻ + AlCl2 → AlCl⁺ + Cl + 2 e⁻ (X = Cl)", "ωB97M-V": 12.13, "PBE0-D3(BJ)": 12.24, "r²SCAN-D4": 12.31, "B2GP-PLYP-D3(BJ)": 12.13, "CCSD(T)": 12.2}, {"member": "e⁻ + AlClBr → AlCl⁺ + Br + 2 e⁻ (X = Br)", "ωB97M-V": 11.39, "PBE0-D3(BJ)": 11.61, "r²SCAN-D4": 11.67, "B2GP-PLYP-D3(BJ)": 11.48, "CCSD(T)": 11.52}, {"member": "e⁻ + AlClI → AlCl⁺ + I + 2 e⁻ (X = I)", "ωB97M-V": 10.62, "PBE0-D3(BJ)": 10.89, "r²SCAN-D4": 10.89, "B2GP-PLYP-D3(BJ)": 10.75, "CCSD(T)": 10.73}, {"member": "e⁻ + AlCl(NCO) → AlCl⁺ + NCO + 2 e⁻ (X = NCO, isocyanato)", "ωB97M-V": 12.23, "PBE0-D3(BJ)": 12.38, "r²SCAN-D4": 12.37, "B2GP-PLYP-D3(BJ)": 12.43, "CCSD(T)": 12.38}, {"member": "e⁻ + AlCl(NH2) → AlCl⁺ + NH2 + 2 e⁻ (X = NH2, amido)", "ωB97M-V": 11.58, "PBE0-D3(BJ)": 11.65, "r²SCAN-D4": 11.62, "B2GP-PLYP-D3(BJ)": 11.63, "CCSD(T)": 11.71}, {"member": "e⁻ + AlCl(NHMe) → AlCl⁺ + NHMe + 2 e⁻ (X = NHMe, methylamido)", "ωB97M-V": 11.26, "PBE0-D3(BJ)": 11.33, "r²SCAN-D4": 11.28, "B2GP-PLYP-D3(BJ)": 11.34, "CCSD(T)": 11.43}, {"member": "e⁻ + AlCl(NHtBu) → AlCl⁺ + NHtBu + 2 e⁻ (X = NHtBu, tert-butylamido)", "ωB97M-V": 11.32, "PBE0-D3(BJ)": 11.4, "r²SCAN-D4": 11.35, "B2GP-PLYP-D3(BJ)": 11.42, "CCSD(T)": 11.48}, {"member": "e⁻ + AlCl(NMe2) → AlCl⁺ + NMe2 + 2 e⁻ (X = NMe2, dimethylamido)", "ωB97M-V": 10.98, "PBE0-D3(BJ)": 11.05, "r²SCAN-D4": 10.99, "B2GP-PLYP-D3(BJ)": 11.09, "CCSD(T)": 11.18}, {"member": "e⁻ + AlCl(NEtMe) → AlCl⁺ + NEtMe + 2 e⁻ (X = NEtMe, ethylmethylamido)", "ωB97M-V": 10.94, "PBE0-D3(BJ)": 11.03, "r²SCAN-D4": 10.97, "B2GP-PLYP-D3(BJ)": 11.05, "CCSD(T)": 11.14}, {"member": "e⁻ + AlCl(NEt2) → AlCl⁺ + NEt2 + 2 e⁻ (X = NEt2, diethylamido)", "ωB97M-V": 10.93, "PBE0-D3(BJ)": 11.02, "r²SCAN-D4": 10.95, "B2GP-PLYP-D3(BJ)": 11.05, "CCSD(T)": 11.13}, {"member": "e⁻ + AlCl(NiPr2) → AlCl⁺ + NiPr2 + 2 e⁻ (X = NiPr2, diisopropylamido)", "ωB97M-V": 10.93, "PBE0-D3(BJ)": 11.0, "r²SCAN-D4": 10.92, "B2GP-PLYP-D3(BJ)": 11.04, "CCSD(T)": 11.11}, {"member": "e⁻ + AlCl(OH) → AlCl⁺ + OH + 2 e⁻ (X = OH, hydroxo)", "ωB97M-V": 12.49, "PBE0-D3(BJ)": 12.53, "r²SCAN-D4": 12.6, "B2GP-PLYP-D3(BJ)": 12.56, "CCSD(T)": 12.65}, {"member": "e⁻ + AlCl(OMe) → AlCl⁺ + OCH3 + 2 e⁻ (X = OMe, methoxo)", "ωB97M-V": 11.86, "PBE0-D3(BJ)": 11.88, "r²SCAN-D4": 11.9, "B2GP-PLYP-D3(BJ)": 12.01, "CCSD(T)": 12.09}, {"member": "e⁻ + AlCl(OEt) → AlCl⁺ + OEt + 2 e⁻ (X = OEt, ethoxo)", "note": "OEt keeps 1 imaginary mode, of up to 64i cm⁻¹, which pushing the atoms that way didn't remove.", "ωB97M-V": 11.84, "PBE0-D3(BJ)": 11.86, "r²SCAN-D4": 11.88, "B2GP-PLYP-D3(BJ)": 12.01, "CCSD(T)": 12.09}, {"member": "e⁻ + AlCl(OiPr) → AlCl⁺ + OiPr + 2 e⁻ (X = OiPr, isopropoxo)", "ωB97M-V": 11.95, "PBE0-D3(BJ)": 11.97, "r²SCAN-D4": 11.98, "B2GP-PLYP-D3(BJ)": 12.09, "CCSD(T)": 12.17}, {"member": "e⁻ + AlCl(OtBu) → AlCl⁺ + OtBu + 2 e⁻ (X = OtBu, tert-butoxo)", "ωB97M-V": 11.99, "PBE0-D3(BJ)": 12.01, "r²SCAN-D4": 12.02, "B2GP-PLYP-D3(BJ)": 12.15, "CCSD(T)": 12.21}, {"member": "e⁻ + AlCl(OSiH3) → AlCl⁺ + SiH3O + 2 e⁻ (X = OSiH3, siloxo)", "ωB97M-V": 12.76, "PBE0-D3(BJ)": 12.78, "r²SCAN-D4": 12.8, "B2GP-PLYP-D3(BJ)": 12.93, "CCSD(T)": 12.99}, {"member": "e⁻ + AlCl(OSiMe3) → AlCl⁺ + OSiMe3 + 2 e⁻ (X = OSiMe3, trimethylsiloxo)", "ωB97M-V": 12.76, "PBE0-D3(BJ)": 12.78, "r²SCAN-D4": 12.79, "B2GP-PLYP-D3(BJ)": 12.94, "CCSD(T)": 12.99}, {"member": "e⁻ + AlCl(SH) → AlCl⁺ + SH + 2 e⁻ (X = SH, sulfanyl)", "ωB97M-V": 11.13, "PBE0-D3(BJ)": 11.28, "r²SCAN-D4": 11.27, "B2GP-PLYP-D3(BJ)": 11.15, "CCSD(T)": 11.22}, {"member": "e⁻ + AlCl(SMe) → AlCl⁺ + SMe + 2 e⁻ (X = SMe, methanethiolato)", "ωB97M-V": 10.88, "PBE0-D3(BJ)": 11.02, "r²SCAN-D4": 11.01, "B2GP-PLYP-D3(BJ)": 10.93, "CCSD(T)": 11.01}], "agreement": {"margin": 0.05, "all methods": {"on_each_member's_sign": {"agree": 32, "disagree": 0}, "on_each_pair's_order": {"agree": 453, "disagree": 4, "too_close_to_tell": 39}}, "PBE0-D3(BJ) against ωB97M-V": {"on_each_member's_sign": {"agree": 32, "disagree": 0}, "on_each_pair's_order": {"agree": 465, "disagree": 0, "too_close_to_tell": 31}, "mean_difference": 0.0803, "mean_absolute_difference_as_percent_of_the_mean_size": 0.7, "mean_absolute_difference_in_changes_between_members_as_percent_of_their_mean_size": 7.0}, "r²SCAN-D4 against ωB97M-V": {"on_each_member's_sign": {"agree": 32, "disagree": 0}, "on_each_pair's_order": {"agree": 460, "disagree": 1, "too_close_to_tell": 35}, "mean_difference": 0.045, "mean_absolute_difference_as_percent_of_the_mean_size": 0.7, "mean_absolute_difference_in_changes_between_members_as_percent_of_their_mean_size": 10.7}, "B2GP-PLYP-D3(BJ) against ωB97M-V": {"on_each_member's_sign": {"agree": 32, "disagree": 0}, "on_each_pair's_order": {"agree": 467, "disagree": 0, "too_close_to_tell": 29}, "mean_difference": 0.0681, "mean_absolute_difference_as_percent_of_the_mean_size": 0.7, "mean_absolute_difference_in_changes_between_members_as_percent_of_their_mean_size": 9.1}, "CCSD(T) against ωB97M-V": {"on_each_member's_sign": {"agree": 32, "disagree": 0}, "on_each_pair's_order": {"agree": 463, "disagree": 0, "too_close_to_tell": 33}, "mean_difference": 0.138, "mean_absolute_difference_as_percent_of_the_mean_size": 1.2, "mean_absolute_difference_in_changes_between_members_as_percent_of_their_mean_size": 7.8}}}, {"quantity": "the threshold at 0 K of dissociative attachment, with the electron on what remains, in eV", "methods_and_checks": ["A threshold is the least energy that an electron has to bring for the parts at rest, with no barrier or resonance calculated, and a negative one means that the step gives out energy. Single points in PySCF, in a triple-zeta basis with diffuse functions (quadruple zeta for CCSD(T)), on ωB97X-D3(BJ) structures, with a shared spin–orbit shift and, unless the value is vertical, zero-point energy. A member may never have been made. Each ion has the lowest form that any start reached. Other isomers weren't searched for, and may lie lower. Thresholds of attachment aren't checked against measurements."], "members": [{"member": "e⁻ + AlCpCl → AlCl⁻ + Cp (X = Cp)", "ωB97M-V": 1.44, "PBE0-D3(BJ)": 1.47, "r²SCAN-D4": 1.5, "B2GP-PLYP-D3(BJ)": 1.5, "CCSD(T)": 1.4}, {"member": "e⁻ + AlHCl → AlCl⁻ + H (X = H)", "ωB97M-V": 1.33, "PBE0-D3(BJ)": 1.27, "r²SCAN-D4": 1.42, "B2GP-PLYP-D3(BJ)": 1.38, "CCSD(T)": 1.34}, {"member": "e⁻ + AlMeCl → AlCl⁻ + CH3 (X = Me)", "ωB97M-V": 1.32, "PBE0-D3(BJ)": 1.29, "r²SCAN-D4": 1.28, "B2GP-PLYP-D3(BJ)": 1.34, "CCSD(T)": 1.27}, {"member": "e⁻ + AlEtCl → AlCl⁻ + C2H5 (X = Et)", "ωB97M-V": 1.08, "PBE0-D3(BJ)": 1.05, "r²SCAN-D4": 1.02, "B2GP-PLYP-D3(BJ)": 1.13, "CCSD(T)": 1.06}, {"member": "e⁻ + Al(nPr)Cl → AlCl⁻ + nPr (X = nPr, propyl)", "ωB97M-V": 1.13, "PBE0-D3(BJ)": 1.1, "r²SCAN-D4": 1.07, "B2GP-PLYP-D3(BJ)": 1.18, "CCSD(T)": 1.11}, {"member": "e⁻ + Al(iPr)Cl → AlCl⁻ + iPr (X = iPr, isopropyl)", "ωB97M-V": 0.9, "PBE0-D3(BJ)": 0.85, "r²SCAN-D4": 0.81, "B2GP-PLYP-D3(BJ)": 0.97, "CCSD(T)": 0.9}, {"member": "e⁻ + Al(CF3)Cl → AlCl⁻ + CF3 (X = CF3, trifluoromethyl)", "ωB97M-V": 1.17, "PBE0-D3(BJ)": 1.02, "r²SCAN-D4": 1.08, "B2GP-PLYP-D3(BJ)": 1.16, "CCSD(T)": 1.11}, {"member": "e⁻ + Al(vinyl)Cl → AlCl⁻ + C2H3 (X = vinyl, vinyl)", "ωB97M-V": 1.64, "PBE0-D3(BJ)": 1.61, "r²SCAN-D4": 1.59, "B2GP-PLYP-D3(BJ)": 1.75, "CCSD(T)": 1.62}, {"member": "e⁻ + AlPhCl → AlCl⁻ + Ph (X = Ph)", "ωB97M-V": 1.73, "PBE0-D3(BJ)": 1.7, "r²SCAN-D4": 1.67, "B2GP-PLYP-D3(BJ)": 1.9, "CCSD(T)": 1.76}, {"member": "e⁻ + Al(SiH3)Cl → AlCl⁻ + SiH3 (X = SiH3, silyl)", "ωB97M-V": 0.86, "PBE0-D3(BJ)": 0.89, "r²SCAN-D4": 0.87, "B2GP-PLYP-D3(BJ)": 0.94, "CCSD(T)": 0.84}, {"member": "e⁻ + Al(SiMe3)Cl → AlCl⁻ + SiMe3 (X = SiMe3, trimethylsilyl)", "ωB97M-V": 0.94, "PBE0-D3(BJ)": 0.94, "r²SCAN-D4": 0.91, "B2GP-PLYP-D3(BJ)": 1.01, "CCSD(T)": 0.91}, {"member": "e⁻ + AlFCl → AlCl⁻ + F (X = F)", "ωB97M-V": 4.42, "PBE0-D3(BJ)": 4.33, "r²SCAN-D4": 4.58, "B2GP-PLYP-D3(BJ)": 4.54, "CCSD(T)": 4.49}, {"member": "e⁻ + AlCl2 → AlCl⁻ + Cl (X = Cl)", "ωB97M-V": 2.83, "PBE0-D3(BJ)": 2.84, "r²SCAN-D4": 3.01, "B2GP-PLYP-D3(BJ)": 2.9, "CCSD(T)": 2.81}, {"member": "e⁻ + AlClBr → AlCl⁻ + Br (X = Br)", "ωB97M-V": 2.09, "PBE0-D3(BJ)": 2.2, "r²SCAN-D4": 2.37, "B2GP-PLYP-D3(BJ)": 2.25, "CCSD(T)": 2.13}, {"member": "e⁻ + AlClI → AlCl⁻ + I (X = I)", "ωB97M-V": 1.33, "PBE0-D3(BJ)": 1.48, "r²SCAN-D4": 1.59, "B2GP-PLYP-D3(BJ)": 1.52, "CCSD(T)": 1.34}, {"member": "e⁻ + AlCl(NCO) → AlCl⁻ + NCO (X = NCO, isocyanato)", "ωB97M-V": 2.94, "PBE0-D3(BJ)": 2.98, "r²SCAN-D4": 3.07, "B2GP-PLYP-D3(BJ)": 3.2, "CCSD(T)": 2.99}, {"member": "e⁻ + AlCl(NH2) → AlCl⁻ + NH2 (X = NH2, amido)", "ωB97M-V": 2.29, "PBE0-D3(BJ)": 2.25, "r²SCAN-D4": 2.33, "B2GP-PLYP-D3(BJ)": 2.4, "CCSD(T)": 2.32}, {"member": "e⁻ + AlCl(NHMe) → AlCl⁻ + NHMe (X = NHMe, methylamido)", "ωB97M-V": 1.96, "PBE0-D3(BJ)": 1.92, "r²SCAN-D4": 1.98, "B2GP-PLYP-D3(BJ)": 2.12, "CCSD(T)": 2.04}, {"member": "e⁻ + AlCl(NHtBu) → AlCl⁻ + NHtBu (X = NHtBu, tert-butylamido)", "ωB97M-V": 2.02, "PBE0-D3(BJ)": 2.0, "r²SCAN-D4": 2.06, "B2GP-PLYP-D3(BJ)": 2.19, "CCSD(T)": 2.09}, {"member": "e⁻ + AlCl(NMe2) → AlCl⁻ + NMe2 (X = NMe2, dimethylamido)", "ωB97M-V": 1.68, "PBE0-D3(BJ)": 1.65, "r²SCAN-D4": 1.69, "B2GP-PLYP-D3(BJ)": 1.87, "CCSD(T)": 1.79}, {"member": "e⁻ + AlCl(NEtMe) → AlCl⁻ + NEtMe (X = NEtMe, ethylmethylamido)", "ωB97M-V": 1.65, "PBE0-D3(BJ)": 1.63, "r²SCAN-D4": 1.68, "B2GP-PLYP-D3(BJ)": 1.82, "CCSD(T)": 1.75}, {"member": "e⁻ + AlCl(NEt2) → AlCl⁻ + NEt2 (X = NEt2, diethylamido)", "ωB97M-V": 1.63, "PBE0-D3(BJ)": 1.61, "r²SCAN-D4": 1.66, "B2GP-PLYP-D3(BJ)": 1.82, "CCSD(T)": 1.74}, {"member": "e⁻ + AlCl(NiPr2) → AlCl⁻ + NiPr2 (X = NiPr2, diisopropylamido)", "ωB97M-V": 1.63, "PBE0-D3(BJ)": 1.6, "r²SCAN-D4": 1.63, "B2GP-PLYP-D3(BJ)": 1.81, "CCSD(T)": 1.72}, {"member": "e⁻ + AlCl(OH) → AlCl⁻ + OH (X = OH, hydroxo)", "ωB97M-V": 3.2, "PBE0-D3(BJ)": 3.12, "r²SCAN-D4": 3.3, "B2GP-PLYP-D3(BJ)": 3.33, "CCSD(T)": 3.26}, {"member": "e⁻ + AlCl(OMe) → AlCl⁻ + OCH3 (X = OMe, methoxo)", "ωB97M-V": 2.57, "PBE0-D3(BJ)": 2.48, "r²SCAN-D4": 2.6, "B2GP-PLYP-D3(BJ)": 2.78, "CCSD(T)": 2.7}, {"member": "e⁻ + AlCl(OEt) → AlCl⁻ + OEt (X = OEt, ethoxo)", "note": "OEt keeps 1 imaginary mode, of up to 64i cm⁻¹, which pushing the atoms that way didn't remove.", "ωB97M-V": 2.55, "PBE0-D3(BJ)": 2.46, "r²SCAN-D4": 2.58, "B2GP-PLYP-D3(BJ)": 2.78, "CCSD(T)": 2.7}, {"member": "e⁻ + AlCl(OiPr) → AlCl⁻ + OiPr (X = OiPr, isopropoxo)", "ωB97M-V": 2.65, "PBE0-D3(BJ)": 2.57, "r²SCAN-D4": 2.69, "B2GP-PLYP-D3(BJ)": 2.87, "CCSD(T)": 2.78}, {"member": "e⁻ + AlCl(OtBu) → AlCl⁻ + OtBu (X = OtBu, tert-butoxo)", "ωB97M-V": 2.7, "PBE0-D3(BJ)": 2.61, "r²SCAN-D4": 2.72, "B2GP-PLYP-D3(BJ)": 2.92, "CCSD(T)": 2.82}, {"member": "e⁻ + AlCl(OSiH3) → AlCl⁻ + SiH3O (X = OSiH3, siloxo)", "ωB97M-V": 3.46, "PBE0-D3(BJ)": 3.38, "r²SCAN-D4": 3.5, "B2GP-PLYP-D3(BJ)": 3.71, "CCSD(T)": 3.6}, {"member": "e⁻ + AlCl(OSiMe3) → AlCl⁻ + OSiMe3 (X = OSiMe3, trimethylsiloxo)", "ωB97M-V": 3.46, "PBE0-D3(BJ)": 3.38, "r²SCAN-D4": 3.49, "B2GP-PLYP-D3(BJ)": 3.71, "CCSD(T)": 3.6}, {"member": "e⁻ + AlCl(SH) → AlCl⁻ + SH (X = SH, sulfanyl)", "ωB97M-V": 1.83, "PBE0-D3(BJ)": 1.87, "r²SCAN-D4": 1.98, "B2GP-PLYP-D3(BJ)": 1.92, "CCSD(T)": 1.83}, {"member": "e⁻ + AlCl(SMe) → AlCl⁻ + SMe (X = SMe, methanethiolato)", "ωB97M-V": 1.59, "PBE0-D3(BJ)": 1.62, "r²SCAN-D4": 1.71, "B2GP-PLYP-D3(BJ)": 1.7, "CCSD(T)": 1.62}], "agreement": {"margin": 0.05, "all methods": {"on_each_member's_sign": {"agree": 32, "disagree": 0}, "on_each_pair's_order": {"agree": 453, "disagree": 3, "too_close_to_tell": 40}}, "PBE0-D3(BJ) against ωB97M-V": {"on_each_member's_sign": {"agree": 32, "disagree": 0}, "on_each_pair's_order": {"agree": 465, "disagree": 0, "too_close_to_tell": 31}, "mean_difference": -0.0266, "mean_absolute_difference_as_percent_of_the_mean_size": 2.7, "mean_absolute_difference_in_changes_between_members_as_percent_of_their_mean_size": 6.8}, "r²SCAN-D4 against ωB97M-V": {"on_each_member's_sign": {"agree": 32, "disagree": 0}, "on_each_pair's_order": {"agree": 460, "disagree": 1, "too_close_to_tell": 35}, "mean_difference": 0.0444, "mean_absolute_difference_as_percent_of_the_mean_size": 3.7, "mean_absolute_difference_in_changes_between_members_as_percent_of_their_mean_size": 10.4}, "B2GP-PLYP-D3(BJ) against ωB97M-V": {"on_each_member's_sign": {"agree": 32, "disagree": 0}, "on_each_pair's_order": {"agree": 466, "disagree": 0, "too_close_to_tell": 30}, "mean_difference": 0.138, "mean_absolute_difference_as_percent_of_the_mean_size": 6.9, "mean_absolute_difference_in_changes_between_members_as_percent_of_their_mean_size": 8.9}, "CCSD(T) against ωB97M-V": {"on_each_member's_sign": {"agree": 32, "disagree": 0}, "on_each_pair's_order": {"agree": 463, "disagree": 0, "too_close_to_tell": 33}, "mean_difference": 0.0444, "mean_absolute_difference_as_percent_of_the_mean_size": 3.1, "mean_absolute_difference_in_changes_between_members_as_percent_of_their_mean_size": 7.7}}}]}